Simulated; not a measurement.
{"formula": "UB4", "space_group": "P4/mbm", "property": "optical response and colour of a metal", "method": {"name": "r²SCAN", "program": "dft", "known_error": "In our tests on 21 metals, its reflectance near 633 nm missed the measured one by 4 percentage points in the median, but by 19 to 28 in copper, TiN and AuAl₂, and in an earlier test by 38 in VN."}, "notes": ["The spectrum is that of independent particles, without local fields or spin–orbit coupling. The free electrons' damping isn't calculated, but taken as 0.1 eV. The transitions between bands are smeared by 0.1 eV, and their lifetimes, which would smooth peaks and dips, are left out.", "A reflectance is a flat surface's at normal incidence, and the colour is that of its mirror reflection in daylight. They and ε are means over polarisations. The film is free-standing and has that mean ε, and the sunlight is AM1.5G. The sphere is far smaller than the wavelength, and a value for a range is a mean over photon energy.", "These are the figures of the magnetic order that is given, and can change much with that order. The plasma energy and colour can be far off if the moments are false. Correlation, which makes the electrons of a narrow f band heavier, is left out, so the real plasma energies are probably lower. Its magnetic order, with its orbitals, has less symmetry than the structure, and so adds to any difference between polarisations. Domains, or warmth, would average that part out. r²SCAN misplaces the f levels of uranium, so the transitions from or to them are unreliable.", "The remaining notes are on the crystal's structure and ground state.", "A partly filled 5f shell has several states in r²SCAN, and a calculation can end in one that is up to 0.1 eV per atom above the lowest, with another gap and another ranking of the magnetic orders. In our tests, r²SCAN's volumes for metals with moments on uranium ran from 4% too small to 7% too large.", "DFT can miss strong correlation in the 5f bands of uranium, so the real states at the Fermi level may be quite different.", "r²SCAN can give a metal moments that are too large, or that the real one lacks, and can choose the wrong order."], "caution": "Some of these results are doubtful; see the notes after them.", "values": {"unscreened_plasma_energy_of_free_electrons_eV": null, "polarisation_of_plasmon_and_onset": "none, as they are those of the mean ε", "lowest_plasmon_eV": null, "interband_onset_eV": null, "reflectance_percent": {"450 nm": 40, "550 nm": 45, "633 nm": 51, "650 nm": 51}, "permittivity_at_633_nm": {"ε1": 1.3, "ε2": 18}, "interband_ε2": {"0.5 eV": 33, "0.75 eV": 52, "1 eV": 45, "1.25 eV": 38, "1.5 eV": 27, "2 eV": 17, "3 eV": 12, "5 eV": 8.3}, "colour_CIELAB": {"L*": 73, "a*": 3, "b*": 6, "C*": 6}, "sunlight_absorbed_by_an_opaque_piece_percent": 47, "daylight_through_a_10_nm_film_percent": 30, "width_of_hyperbolic_range_eV": null, "absorption_of_a_small_sphere_in_water_um2_per_um3": {"400 to 700 nm": 15, "700 to 1350 nm": 4.6}, "mean_interband_ε2_from_800_to_2500_nm": 41}, "structure": {"cell": {"a": 7.096, "c": 4.013}, "sites": [["U", "4g", 0.1887, 0.6887, 0], ["B", "4e", 0, 0, 0.2004], ["B", "4h", 0.4122, 0.9122, 0.5], ["B", "8j", 0.0377, 0.1774, 0.5]], "relaxed_in": "r²SCAN", "starting_structure": "a measured one from the Crystallography Open Database"}, "ground_state": {"method": "r²SCAN", "program": "dft", "energy_above_hull_meV_per_atom": 0, "magnetic_order": "antiferromagnetic"}, "notes_on_the_results": {"notes": ["In this method it is a semimetal, whose few free carriers depend on how the Fermi level is smeared. Their plasma energy comes out about 0.6 eV, which is too rough to count as a value, and the plasmon gets none either.", "Up to 8 eV, the mean ε₂ of the transitions between bands has a local peak of 53 at 0.8 eV. It is already over 1 at 0.3 eV, the lowest energy that is looked at, so no onset is given.", "The absorption of a small sphere of it in water has no strong, clear peak between 0.5 and 5 eV, but rises to 48 μm² per μm³ by 5 eV. The sphere's plasmon needs ε₁ near −3.5 and a small ε₂.", "From 1.32 eV to 1.94 eV, ε₁ is negative for one polarisation and positive for another, and that is the widest of several such stretches. But to count as hyperbolic it has to be larger in size than ε₂ in both, and no such range is 0.05 eV wide. Within that stretch it comes nearest at 1.64 eV, where ε is 1.1 + 24i across c and 0.69 + 21i along c.", "The order of its spins splits polarisations that the structure makes alike, so its contrast between polarisations and any hyperbolic range may owe something to that order, and aren't given as values.", "The remaining notes are on the crystal's structure and ground state.", "The ground state's moments on uranium are the spins alone, without the orbital moments that spin–orbit coupling brings. The real moments on uranium, and their order, may be quite different, and in many such metals they vanish.", "In its magnetic order, a distortion strains the crystal by up to 0.2% and shifts atoms by up to 0.01 Å, which is averaged out in the structure that is given.", "Spin–orbit coupling takes the ground state's density of states at the Fermi level from 0.11 to 0.22 per eV per atom."]}, "run_times": {"this_property": ["r²SCAN single point with independent-particle optics (20 atoms, 450 k-points, 117 empty bands, spin-polarised): 72 min on 32 vCPUs (AMD EPYC)."]}}